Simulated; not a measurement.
{"formula": "Cu2Au7Al2", "space_group": "Immm", "property": "relaxed structure and formation energy", "method": {"name": "r²SCAN", "program": "our DFT code", "known_error": "On alloys and other crystals with few anions or none in our tests, it missed measured formation enthalpies by 0.05 eV per atom and volumes by 1.5% on average. Its competing phases and elements may have used any of our builds. Put on one zero, their energies agreed within 0.13 meV per atom in nine of ten, but about one magnetic run in fifty ended in another state."}, "notes": ["The values with spin–orbit coupling rest on a further run, with no atom moved. All the others leave it out. In our tests on six compounds, our DFT code and VASP differed by 0.01 eV per atom on average in the coupling's effect on the formation energy.", "The hull is built from a list of measured and predicted phases of these elements, in the same method. Most of those were relaxed by a learned potential and then loosely by DFT, which in a few left the potential's cell as it was.", "In our tests the cohesive energies of 22 transition metals missed by 0.4 eV per atom on average, and a compound carries its elements' errors in proportion.", "The states at the Fermi level are averaged over about 0.1 eV.", "A label such as Au1 counts that element's sites, in the structure's order.", "The formation energy is relative to fcc Cu, fcc Au and fcc Al.", "Our list of phases has no other structure of this formula, so none was compared."], "values": {"formation_energy_eV_per_atom": -0.155, "energy_above_hull_meV_per_atom": 53, "cohesive_energy_eV_per_atom": 3.69, "band_gap_eV": 0.0, "states_at_fermi_level_per_eV_per_atom": 0.26, "unenhanced_sommerfeld_coefficient_mJ_per_K2_per_mol_of_atoms": 0.62, "density_g_per_cm3": 14.44, "volume_Å3_per_atom": 16.31, "magnetic_order": "none", "formation_energy_with_spin_orbit_eV_per_atom": -0.168, "band_gap_with_spin_orbit_eV": 0.0, "states_at_fermi_level_with_spin_orbit_per_eV_per_atom": 0.27, "dimensions_of_bonding": 3, "is_polar": false, "nearest_neighbours_Å": {"Au–Al": 2.58, "Cu–Al": 2.61}, "neighbours": {"Cu": "2 Al at 2.61 Å and 8 Au (4 at 2.62, 2 at 2.80 and 2 at 2.84 Å)", "Au1": "4 Al at 2.73 Å, 4 Cu at 2.80 Å and 4 Au at 2.85 Å [distorted cuboctahedron]", "Au2": "2 Al at 2.72 Å, 2 Cu at 2.84 Å and 7 Au (4 at 2.84, 1 at 2.87 and 2 at 3.14 Å)", "Au3": "3 Al (1 at 2.58 and 2 at 3.16 Å), 2 Cu at 2.62 Å and 7 Au at 2.84 to 3.14 Å", "Al": "10 Au (6 at 2.58 to 2.73 and 4 at 3.16 Å) and 2 Cu at 2.61 Å"}, "shortest_distances_of_other_pairs_Å": {"Al–Al": 3.58, "Cu–Cu": 3.8}, "lowest_mixture_of_other_formulas": [{"formula": "Cu2Au6Al", "space_group": "Fmmm", "share_of_atoms": 0.591, "formation_energy_eV_per_atom": -0.151, "structure_is_by_analogy": true}, {"formula": "CuAu4Al2", "space_group": "R-3m", "share_of_atoms": 0.353, "formation_energy_eV_per_atom": -0.293, "structure_is_from": "Alexandria"}, {"formula": "Au8Al3", "space_group": "R-3c", "share_of_atoms": 0.056, "formation_energy_eV_per_atom": -0.274, "structure_is_from": "the Materials Project"}], "energy_above_that_mixture_meV_per_atom": 53}, "structure": {"cell": {"a": 4.111, "b": 8.703, "c": 10.028}, "sites": [["Cu", "4g", 0, 0.2181, 0], ["Au", "2b", 0, 0.5, 0.5], ["Au", "4j", 0.5, 0, 0.3568], ["Au", "8l", 0, 0.2255, 0.3457], ["Al", "4i", 0, 0, 0.1785]], "relaxed_in": "r²SCAN", "before_relaxation": {"source": "a calculated one from the Alexandria database", "space_group": "Immm", "cell": {"a": 4.244, "b": 8.883, "c": 9.86}, "sites": [["Cu", "4g", 0, 0.2206, 0], ["Au", "2b", 0, 0.5, 0.5], ["Au", "4j", 0.5, 0, 0.3527], ["Au", "8l", 0, 0.2219, 0.3454], ["Al", "4i", 0, 0, 0.1749]]}}, "notes_on_the_results": {"notes": ["DFT reaches this structure both by itself and after a learned potential has taken the relaxation's first steps. No distortion of lower symmetry was looked for, except any that an order of spins or orbitals brings, so the crystal may be unstable against one.", "No lower state came from starting with parallel spins."]}, "run_times": {"relaxation_and_ground_state": ["The learned potential PET-MAD, first guess at the structure, which DFT may not use (11 atoms): 9 s on 4 vCPUs (AMD EPYC).", "Our DFT code, r²SCAN single point, 5 runs (11 atoms): from 18 s (192 k-points, light settings) to 31 s (192 k-points, spin-polarised, light settings) on 4 vCPUs (Intel Xeon), summing to 2.2 min.", "Our DFT code, r²SCAN single point (11 atoms, 576 k-points): 19 s on 16 vCPUs (Intel Xeon).", "Our DFT code, r²SCAN relaxation, 2 runs (11 atoms, 288 k-points): 16 s (8 steps) and 20 s (10 steps) on 16 vCPUs (Intel Xeon).", "Our DFT code, r²SCAN relaxation, 2 runs (11 atoms, 81 k-points): 17 s (2 steps) and 33 s (10 steps) on 4 vCPUs (Intel Xeon).", "Our DFT code, r²SCAN single point with band energies (11 atoms, 288 k-points, bands at 210 k-points): 26 s on 16 vCPUs (Intel Xeon).", "Our DFT code, r²SCAN single point with density of states (11 atoms, 135 k-points, 1,080-point k-mesh for the density of states): 7 s on 16 vCPUs (AMD EPYC).", "Our DFT code, r²SCAN+SOC single point with density of states (11 atoms, 135 k-points, 1,080-point k-mesh for the density of states): 45 s on 16 vCPUs (Intel Xeon).", "Together these used 48 vCPU-minutes."]}}